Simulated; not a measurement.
{"formula": "NiTiTe2", "space_group": "Cmce", "property": "orbital make-up of the electronic states", "method": {"name": "r²SCAN+rVV10, with Löwdin's projections of the states", "program": "our DFT code", "known_error": "In our tests on 61 crystals, our DFT code and VASP agreed within 0.05 eV on a centre and 1 point on a share nine times in ten, but another choice of orbitals often changes a share by 10 to 60% of itself, and typically moves a centre by 0.1 eV, or by 0.3 for an early metal's d and 0.7 for a metal's p."}, "notes": ["Our DFT code projects the states on free atoms' orbitals, made orthogonal by Löwdin's method, and our own script averages over energy, so counts and shares are approximate.", "A shell's centre is the mean energy of the middle 80% of its filled states, over all its element's atoms, and its marks are the means around their 10% and 90% points. Its count includes its share of the bonds, so a formally empty shell has one too.", "Energies are from the Fermi level, and states are counted down to −12 eV, or −17 for Ti 3d, Te 5s and Te 5p. A shell may have gaps between its marks, so its centre is a mean and needn't be a level. Weight in a distant band can pull a mark far out, and the centre too.", "Densities of states are of both spins, and are converged to about 5%, except beside narrow peaks and in dips. Those at the Fermi level are averaged over about 0.1 eV, so beside a steep edge they take in its tail.", "The rest of the states lies in shells that aren't named, such as most elements' outer s, or in no orbital, as between the atoms. Most metals' empty p shells aren't projected on, so their neighbours' counts and shares take in part of that weight.", "These states are calculated without spin–orbit coupling, which would split Te 5p."], "values": {"filled_shells": {"Ni 3d": {"electrons_per_atom": 8.9, "centre_eV": -2.1, "lower_mark_eV": -3.8, "upper_mark_eV": -0.7}, "Ti 3d": {"electrons_per_atom": 2.9, "centre_eV": -2.16, "lower_mark_eV": -5.6, "upper_mark_eV": -0.5}, "Te 5s": {"electrons_per_atom": 1.8, "centre_eV": -11.67, "lower_mark_eV": -12.6, "upper_mark_eV": -7.4}, "Te 5p": {"electrons_per_atom": 4.4, "centre_eV": -3.39, "lower_mark_eV": -5.5, "upper_mark_eV": -1.0}}, "states_at_the_fermi_level_per_eV_per_atom": 0.26, "mean_states_per_eV_per_atom_in_ranges_from_the_fermi_level": {"−1.5 to 0 eV": 0.95, "−0.3 to 0 eV": 0.38, "0 to 0.3 eV": 0.41, "0 to 1.5 eV": 0.63}, "shares_at_the_fermi_level_percent": {"Ti 3d": 46, "Te 5p": 28, "Ni 3d": 19, "Te 5s": 1, "the rest": 5}, "states_at_the_fermi_level_per_eV_per_atom_of_its_element": {"Ni 3d": 0.2, "Ti 3d": 0.48, "Te 5s": 0.006, "Te 5p": 0.15}}, "structure": {"cell": {"a": 7.827, "b": 14.543, "c": 6.373}, "sites": [["Ni", "8f", 0, 0.0596, 0.1387], ["Ti", "8d", 0.2851, 0, 0], ["Te", "8e", 0.25, 0.157, 0.25], ["Te", "8f", 0, 0.1067, 0.7478]], "relaxed_in": "r²SCAN+rVV10", "starting_structure": "a calculated one from the Alexandria database"}, "ground_state": {"method": "r²SCAN+rVV10", "program": "our DFT code", "energy_above_hull_meV_per_atom": 0, "magnetic_order": "none"}, "notes_on_the_results": {"notes": ["Within 1.5 eV of the Fermi level the density of states, per eV and atom and averaged over about 0.1 eV, is highest (1.63) at the lower end of that range. Within 1.5 eV of the Fermi level it is lowest (0.26) at the Fermi level."]}, "run_times": {"this_property": ["Our DFT code, r²SCAN+rVV10 single point with density of states (16 atoms, 150 k-points, 1,100-point k-mesh for the density of states): 95 s on 16 vCPUs (Intel Xeon)."]}}